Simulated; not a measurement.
{"formula": "Ag2AlSbTe4", "space_group": "I-4", "property": "electric field gradients and quadrupole couplings", "method": {"name": "r²SCAN+rVV10", "program": "dft", "known_error": "In our tests on 74 crystals, 83 quadrupole couplings of various elements lay typically 10% from the measured ones, and within 25% four times in five, though small ones can be far off."}, "notes": ["The gradients are for atoms at rest. Vzz is the tensor's principal value of largest size. A coupling is the size of eQVzz/h, for the isotope's tabulated quadrupole moment Q (Stone, IAEA, INDC(NDS)-0833, 2021). A site's number counts its element's sites in the structure's order.", "Spin–orbit coupling is left out, which can move the gradients at and beside Sb and Te. In our tests it moved some heavy elements' by next to nothing, and Bi's in Bi₂Se₃ by over half.", "The remaining notes are on the crystal's structure and ground state.", "r²SCAN+rVV10 puts Cu's and Ag's filled d levels too high, so such a compound's gap is typically 0.6 to 1.1 eV too narrow, and can close.", "With spin–orbit coupling a gap in r²SCAN+rVV10 is usually too narrow, so it needn't be nearer the real one than the gap without."], "caution": "Some of these results are doubtful; see the notes after them.", "structure": {"cell": {"a": 6.465, "c": 12.782}, "sites": [["Ag", "2a", 0, 0, 0], ["Ag", "2c", 0, 0.5, 0.25], ["Al", "2b", 0, 0, 0.5], ["Sb", "2d", 0, 0.5, 0.75], ["Te", "8g", 0.2242, 0.2533, 0.3861]], "relaxed_in": "r²SCAN+rVV10", "starting_structure": "a calculated one from the Alexandria database"}, "values": {"sites": {"Ag1": {"Vzz_1e21_V_per_m2": 3.66, "asymmetry": 0.0}, "Ag2": {"Vzz_1e21_V_per_m2": -1.62, "asymmetry": 0.0}, "Al": {"Vzz_1e21_V_per_m2": 0.37, "asymmetry": 0.0, "isotope": "27Al", "quadrupole_coupling_size_MHz": 1.3, "highest_NQR_line_MHz": 0.39}, "Sb": {"Vzz_1e21_V_per_m2": -1.51, "asymmetry": 0.0, "Vzz_axis": "along c", "isotope": "121Sb", "quadrupole_coupling_size_MHz": 19.9, "highest_NQR_line_MHz": 5.96}, "Te": {"Vzz_1e21_V_per_m2": -20.3, "asymmetry": 0.88}}}, "ground_state": {"method": "r²SCAN+rVV10", "program": "dft", "energy_above_hull_meV_per_atom": 121, "magnetic_order": "none"}, "notes_on_the_results": {"notes": ["By Löwdin's projections, Sb's p orbital along the axis of Vzz holds 0.91 electrons, and the two across it 0.88 each on average. These counts move charge from anions to cations, so they compare only between sites with like neighbours, and to about 0.03 electron. In our tests an imbalance of under 0.2 electron followed the gradient poorly.", "Where the asymmetry is near 1, Vzz's sign and axis say little."]}, "run_times": {"this_property": ["r²SCAN+rVV10 single point with electric field gradients (8 atoms, 128 k-points): 34 s on 4 vCPUs (AMD EPYC).", "r²SCAN+rVV10 single point (8 atoms, 128 k-points): 33 s on 4 vCPUs (AMD EPYC).", "Together these used 4.5 vCPU-minutes."]}}